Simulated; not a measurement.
{"formula": "GeAsSe", "space_group": "C2/m", "property": "Seebeck coefficient against doping and temperature", "of": {"carriers": "holes"}, "method": {"name": "Boltzmann equation at a constant relaxation time, on r²SCAN's bands with spin–orbit coupling and without rVV10", "program": "The DFT code and BoltzTraP2 26.3.1", "known_error": "In our tests on 18 doped crystals with gaps under 1 eV in r²SCAN, it missed 76 measured coefficients by 24 μV/K in the median, and nine in ten by under 100."}, "notes": ["BoltzTraP2 interpolated the bands from 562 k-points that symmetry leaves distinct, and misses further points near the edges by about 1 meV.", "Each mass is that of one parabolic band with as many holes and the same conductivity or Seebeck coefficient. Those are of the holes alone, and count the undoped crystal's own among them.", "The values without an axis are for grains of all orientations side by side. In so low a symmetry the axes are the conductivity's principal ones, which are found anew at each doping and temperature.", "While one sign of carrier conducts, the coefficient depends on how the relaxation time changes with energy, and not on its length. The second set of values has scattering in proportion to the density of states, which in doped crystals missed measurements by more, nearly always falling short, and sometimes had the wrong sign.", "The highest power factor is sought among the dopings of 10¹⁷ to 10²¹ per cm³ that give the coefficient the carriers' own sign, and leave the Fermi level within 0.5 eV of the gap.", "Doping only moves the Fermi level in the static crystal's bands, which is crude at 10²¹ per cm³. Phonon drag and polarons are left out, and whether the crystal can be so doped or so heated isn't calculated."], "caution": "Some of these results are doubtful; see the notes after them.", "structure": {"cell": {"a": 11.511, "b": 3.84, "c": 6.773, "beta": 93.78}, "sites": [["Ge", "4i", 0.0514, 0, 0.2916], ["As", "4i", 0.4003, 0, 0.9192], ["Se", "4i", 0.1454, 0, 0.6151]], "relaxed_in": "r²SCAN+rVV10", "starting_structure": "a calculated one from the Alexandria database"}, "values": {"net_doping_per_cm3": [1e+18, 1e+19, 1e+20, 1e+21], "seebeck_coefficient_microvolt_per_K": {"300 K": [531, 335, 155, 47], "600 K": [545, 432, 242, 83], "900 K": [-30, 327, 288, 111]}, "seebeck_coefficient_with_scattering_by_density_of_states_microvolt_per_K": {"300 K": [471, 276, 100, 39], "600 K": [494, 369, 182, 63], "900 K": [-40, 283, 237, 87]}, "seebeck_coefficient_by_axis_microvolt_per_K": {"best conducting": {"300 K": [531, 335, 155, 46], "600 K": [577, 432, 241, 83], "900 K": [102, 377, 288, 110]}, "second": {"300 K": [519, 323, 143, 55], "600 K": [294, 450, 267, 92], "900 K": [-403, 16, 304, 118]}, "third": {"300 K": [542, 346, 178, 39], "600 K": [479, 418, 225, 77], "900 K": [-63, 264, 270, 114]}}, "conductivity_over_relaxation_time_1e18_per_ohm_m_s": {"300 K": [0.057, 0.57, 5.3, 38], "600 K": [0.053, 0.47, 4.6, 36], "900 K": [0.36, 0.53, 4.1, 34]}, "conductivity_over_relaxation_time_by_axis_1e18_per_ohm_m_s": {"best conducting": {"300 K": [0.15, 1.5, 14, 97], "600 K": [0.13, 1.2, 12, 92], "900 K": [0.74, 1.3, 10, 87]}, "second": {"300 K": [0.014, 0.14, 1.2, 11], "600 K": [0.014, 0.11, 1.1, 11], "900 K": [0.25, 0.19, 1.1, 10]}, "third": {"300 K": [0.01, 0.1, 0.99, 5.9], "600 K": [0.012, 0.096, 0.89, 5.8], "900 K": [0.085, 0.12, 0.75, 5.6]}}, "undoped_seebeck_coefficient_microvolt_per_K": {"600 K": -87, "900 K": -95}, "undoped_seebeck_coefficient_with_scattering_by_density_of_states_microvolt_per_K": {"600 K": -53, "900 K": -99}, "undoped_seebeck_coefficient_by_axis_microvolt_per_K": {"best conducting": {"600 K": 113, "900 K": 37}, "second": {"600 K": -574, "900 K": -429}, "third": {"600 K": -186, "900 K": -122}}, "undoped_conductivity_over_relaxation_time_1e18_per_ohm_m_s": {"600 K": 0.024, "900 K": 0.36}, "undoped_conductivity_over_relaxation_time_by_axis_1e18_per_ohm_m_s": {"best conducting": {"600 K": 0.047, "900 K": 0.72}, "second": {"600 K": 0.018, "900 K": 0.28}, "third": {"600 K": 0.0062, "900 K": 0.087}}, "undoped_carriers_of_each_sign_per_cm3": {"600 K": 2.2e+17, "900 K": 3.7e+18}, "fermi_level_below_the_valence_band_top_eV": {"300 K": [-0.1, -0.03, 0.04, 0.21], "600 K": [-0.25, -0.13, 0.0, 0.2], "900 K": [-0.32, -0.25, -0.07, 0.18]}, "conductivity_mass_in_electron_masses": {"300 K": [0.49, 0.5, 0.53, 0.74], "600 K": [0.59, 0.6, 0.62, 0.78], "900 K": [0.68, 0.68, 0.7, 0.83]}, "seebeck_mass_in_electron_masses": {"300 K": [1.3, 1.3, 1.4, 1.6], "600 K": [1.5, 1.5, 1.5, 1.5], "900 K": [1.5, 1.5, 1.5, 1.4]}, "highest_power_factor_over_relaxation_time_1e10_W_per_m_K2_s": {"300 K": 13, "600 K": 33, "900 K": 49}, "doping_at_that_power_factor_per_cm3": {"300 K": 2e+20, "600 K": 4e+20, "900 K": 5e+20}, "seebeck_coefficient_at_that_power_factor_microvolt_per_K": {"300 K": 125, "600 K": 150, "900 K": 165}, "gap_of_these_bands_eV": 0.67}, "ground_state": {"method": "r²SCAN+rVV10", "program": "dft", "energy_above_hull_meV_per_atom": 59, "magnetic_order": "none"}, "notes_on_the_results": {"notes": ["The undoped crystal's own electrons and holes change the coefficient by 10 μV/K or more up to 10¹⁸ per cm³ at 600 K and up to 10¹⁹ at 900 K, and the second set's often at heavier doping and lower temperature too. Those values, of which some even have their sign reversed, hang on the gap, and on giving electrons and holes the same relaxation time. r²SCAN usually makes a gap too narrow. HSE06 gives these bands a gap of 1.06 eV.", "The bands have a gap of 0.67 eV, against a gap of 0.67 eV without spin–orbit coupling.", "Within 0.3 eV of their top, the valence bands have maxima at a point near k = (0.79, 0, 0.4) (2 valleys) and at the zone-boundary point k = (1, 0, −0.5) (one valley, 0.08 eV lower). Here k is in the reciprocal axes of the conventional cell. Valleys with a barrier of under 15 meV between them count as one.", "The undoped values hang on the gap, and the coefficient above all on the assumption that electrons and holes have the same relaxation time. At 300 K the gap is too wide for the sums to give them.", "The remaining notes are on the crystal's structure and ground state.", "The crystal lies 59 meV per atom above another structure of this formula, a measured one (COD 1524563) in space group Pnna.", "At its size, the gap in r²SCAN+rVV10 is typically 20 to 40% too narrow, by our tests, and can be under half the real one."]}, "run_times": {"this_property": ["r²SCAN single point, 2 runs (6 atoms): 5 s (60 k-points) and 12 s (288 k-points) on 4 vCPUs (AMD EPYC).", "r²SCAN single point with band energies (6 atoms, 162 k-points, bands at 235 k-points): 8 s on 16 vCPUs (AMD EPYC).", "r²SCAN single point with band energies, 2 runs (6 atoms, 162 k-points): 8 s (bands at 15 k-points) and 12 s (bands at 50 k-points) on 4 vCPUs (AMD EPYC).", "r²SCAN+SOC single point with band energies, 3 runs (6 atoms, 144 k-points): from 17 s (bands at 85 k-points) to 34 s (bands at 255 k-points) on 16 vCPUs (AMD EPYC), summing to 81 s.", "BoltzTraP2, band interpolation and Boltzmann transport (6 atoms, 6 bands, 562 irreducible k-points): 10 s on 4 vCPUs (Intel Xeon).", "BoltzTraP2, band interpolation and search for valleys (6 atoms, 6 bands, 562 irreducible k-points): 4 s on 4 vCPUs (Intel Xeon).", "Together these used 27 vCPU-minutes."]}}